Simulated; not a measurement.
{"formula": "Sr2MnSbO6", "space_group": "I4/m", "property": "magnetocrystalline anisotropy and orbital moments", "method": {"name": "r²SCAN with spin–orbit coupling, in the projected form, by second variation", "program": "dft", "known_error": "Our tests hardly cover such a crystal, and so don't give its error. r²SCAN has no unique form for spins that can tilt. On 60 random magnets with small cells, in the DFT code but with older PAW data and coarser k-meshes, the spin–orbit part in its multicollinear form, which we trust less, differed from the projected form's by a median of 21%, and had the other sign for 6. In the projected form, second variation came within 10% of self-consistent runs for 56 of the 58 of those that had both."}, "notes": ["The anisotropy field is 2K/M, the magnetic hardness is √(K/μ₀M²), and the bound on the energy product is for a coercivity as large as that field.", "None of the insulators with first-row d³ or high-spin d⁵ ions that we set against measurement had a measured anisotropy over 0.3 meV per magnetic atom. Where the calculated one was larger, PBE and r²SCAN have differed by as much as a factor of two or three.", "The anisotropy is for 0 K, and includes the dipolar energy. We haven't tested the orbital moments against measurements.", "An element's sites are numbered as they come in the structure.", "The remaining notes are on the crystal's structure and ground state.", "In our tests on oxides, the gap in r²SCAN with a U missed measured ones by 0.5 eV on average, and was about as often too wide as too narrow.", "r²SCAN+U can choose the wrong magnetic order, or give one to a crystal that really has none."], "caution": "Some of these results are doubtful; see the notes after them.", "structure": {"cell": {"a": 5.459, "c": 8.385}, "sites": [["Sr", "4d", 0, 0.5, 0.25], ["Mn", "2a", 0, 0, 0], ["Sb", "2b", 0, 0, 0.5], ["O", "4e", 0, 0, 0.2665], ["O", "8h", 0.1999, 0.2915, 0]], "relaxed_in": "r²SCAN+U (U = 1.7 eV on Mn)", "starting_structure": "a calculated one from the Open Quantum Materials Database"}, "values": {"anisotropy_constant_MJ_per_m3": 0.89, "anisotropy_energy_meV_per_magnetic_atom": 0.7, "easy_axis": "c", "direction_is_clear_of_the_known_error": null, "anisotropy_field_T": 6.0, "magnetic_hardness_parameter": 2.84, "bound_on_the_energy_product_kJ_per_m3": 28, "spin_magnetisation_T": 0.37, "orbital_moments_μB": {"spins along c": {"Mn": -0.025}, "spins along a": {"Mn": -0.004}}}, "ground_state": {"method": "r²SCAN+U", "program": "dft", "energy_above_hull_meV_per_atom": 0, "magnetic_order": "ferromagnetic"}, "notes_on_the_results": {"notes": ["These values may be far off, even in sign, since it is an insulator whose Mn has 4 of one spin's d orbitals, and none of the other's, over 80% full.", "Spin–orbit coupling is added to the collinear state by second variation. In r²SCAN the spin moments within atomic spheres are Mn 3.27, O1 0.03 μB. This calculation leaves out the U, so its moments and gap differ from the ground state's. Without spin–orbit coupling, and on a rough k-mesh, the gap is about 0.6 eV.", "The easy axis comes out as c. Spins at right angles to it, along a, cost 0.70 meV per magnetic atom more, so K = 0.89 MJ/m³.", "In meV per magnetic atom, the energy along a less that along c is made of +0.70 from spin–orbit coupling in second variation and +0.00 from the dipolar fields between the atoms (without a sample's shape). Half the change in each element's spin–orbit energy is Sr +0.00, Mn +0.70, Sb +0.02, O −0.02. That splits what two elements cause together equally between them, and would add up to the first part if second order were exact.", "Orbital moments are means over a site's atoms, projected on orthogonalised (Löwdin) atomic orbitals, in second variation, and positive where parallel to the atom's spin.", "The dipolar part is summed over the spin density of the run without spin–orbit coupling. It leaves out each atom's field on itself, taking an atom to be all the points that lie nearest to it. With touching spheres as the atoms, it would be +0.02 meV per magnetic atom, in place of +0.00.", "In its projected form, r²SCAN sees the spin density only along the direction that is being tested, so a tilt of the spins away from that direction has no exchange field.", "The finest k-mesh has 1,000 points, with a smearing of 0.05 eV. The directions are compared by their free energies at that smearing. The PAW data and the cutoff, of 594 eV, are the defaults of the DFT code.", "The remaining notes are on the crystal's structure and ground state.", "The crystal's relaxation began in space group P-1 with 10 atoms in the primitive cell, and ended within 0.03 Å of the higher symmetry of space group I4/m.", "The gap depends on the magnetic order: on the k-points of the final runs in r²SCAN+U, an order with opposed spins at +8.2 meV per Mn has a gap about 0.6 eV wider than the given order's."]}, "run_times": {"this_property": ["r²SCAN single point (10 atoms, 5×5×5 k-mesh, spin-polarised): 14 s on 4 vCPUs (Intel Xeon).", "NumPy and SciPy, dipolar sum over the spin density: 7 s on 4 vCPUs (Intel Xeon).", "r²SCAN single point with force-theorem magnetic anisotropy, continued from the converged state (10 atoms, 5×5×5 k-mesh, 10×10×10 k-mesh for the non-self-consistent bands, spin-polarised): 1.8 min on 4 vCPUs (Intel Xeon).", "Together these used 8.5 vCPU-minutes."]}}